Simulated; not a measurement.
{"formula": "NbCo3", "space_group": "P6_3mc", "property": "relaxed structure and ground state", "method": {"name": "BLYP", "program": "dft", "in_general": "The crystal is relaxed with density functional theory in a plane-wave PAW code, using BLYP, a GGA functional, with spin. DFT starts from a learned potential's guess (PET-MAD or PET-OMat) where that lies near the starting structure, and from the starting structure too where the guess goes far. A few collinear magnetic orders are tried wherever a moment survives, and the relaxation keeps the starting symmetry unless such an order lowers it. All this is at 0 K, for perfectly ordered crystals, without zero-point energy, spin–orbit coupling, a Hubbard U or long-range dispersion forces.", "caveats": ["The real crystal is a Laves phase of the MgNi₂ type, with Co on a quarter of the Nb sites. This is an ordered model of it."]}, "structure": {"cell": {"a": 4.768, "c": 15.699}, "sites": [["Nb", "2a", 0, 0, 0], ["Nb", "2a", 0, 0, 0.1895], ["Nb", "2b", "1/3", "2/3", 0.2758], ["Co", "2b", "1/3", "2/3", 0.4536], ["Co", "2b", "1/3", "2/3", 0.7257], ["Co", "2b", "1/3", "2/3", 0.9739], ["Co", "6c", 0.1649, 0.8351, 0.8519], ["Co", "6c", 0.5005, 0.4995, 0.6011]], "relaxed_in": "BLYP", "starting_structure": "a calculated one from the Materials Project", "before_relaxation": {"space_group": "P6_3mc", "cell": {"a": 4.72, "c": 15.472}, "sites": [["Nb", "2a", 0, 0, 0], ["Nb", "2a", 0, 0, 0.19], ["Nb", "2b", "1/3", "2/3", 0.2693], ["Co", "2b", "1/3", "2/3", 0.4484], ["Co", "2b", "1/3", "2/3", 0.7239], ["Co", "2b", "1/3", "2/3", 0.9725], ["Co", "6c", 0.1648, 0.8352, 0.8505], ["Co", "6c", 0.4997, 0.5003, 0.5988]]}}, "values": {"volume_Å3_per_atom": 12.88, "density_g_per_cm3": 8.69, "formation_energy_eV_per_atom": -0.097, "band_gap_eV": 0.0, "magnetic_order": "ferromagnetic", "net_spin_moment_μB_per_formula_unit": 2.24, "largest_atomic_spin_moment_μB": 1.39}, "notes_on_the_results": {"notes": ["Relaxed NbCo₃: space group P6_3mc, 24 atoms in the primitive cell, 12.88 Å³ per atom, 8.69 g/cm³", "Neighbours: Nb1 has 15 Co at 2.69 to 2.86 Å and 1 Nb at 2.98 Å. Nb2 has 12 Co (6 at 2.76, 3 at 2.81 and 3 at 2.89 Å) and 4 Nb (1 at 2.98 and 3 at 3.07 Å). Nb3 has 13 Co at 2.67 to 3.07 Å and 3 Nb at 3.07 Å. Co1 has 12 Co (3 at 2.70, 3 at 2.77 and 6 at 2.87 Å) and 4 Nb (1 at 2.79 and 3 at 2.85 Å). Co2 has 6 Co (3 at 2.39 and 3 at 2.42 Å) and 6 Nb (3 at 2.81 and 3 at 2.86 Å) [icosahedron]. Co3 has 9 Co (3 at 2.37, 3 at 2.42 and 3 at 2.77 Å) and 3 Nb at 2.78 Å [icosahedron]. Co4 has 8 Co (6 at 2.36 to 2.42 and 2 at 2.87 Å) and 4 Nb (2 at 2.67, 1 at 2.69 and 1 at 2.89 Å) [icosahedron]. Co5 has 7 Co at 2.38 to 2.70 Å and 5 Nb (2 at 2.76, 2 at 2.86 and 1 at 3.07 Å) [icosahedron].", "Formation energy: −0.097 eV per atom, from bcc Nb (space group Im-3m) and ferromagnetic hcp Co (space group P6_3/mmc).", "Magnetism: undecided, since a search that included doubled cells couldn't be completed, and an order in one may lie lower. The results here are for the lowest order that was found without doubling the cell, which is ferromagnetic, with a net moment of 2.24 μB per formula unit (μ₀M = 0.507 T). There too, the lowest states are too close to rank with confidence. The moments within atomic spheres, whose radii are about 0.4 of each atom's shortest bond and so grow with it, are Nb1 −0.22, Nb2 −0.20, Nb3 −0.25, Co1 1.39, Co2 0.85, Co3 1.04, Co4 0.70, Co5 0.86 μB.", "This is the lowest state found from 88 collinear starts (one more did not converge). On the structure relaxed from parallel spins, rougher runs with fewer k-points give the states these energies in meV per Co, by the share of pairs that are opposed: parallel, 0; all of Co2–Co5 at 2.39 Å and none of Co3–Co5 at 2.42 Å, +4.6; half of Co2–Co5 at 2.39 Å and half of Co3–Co5 at 2.42 Å, +9.4. With each relaxed and with the full k-points, the best other state lies 3.5 meV per Co higher. The list leaves out further states, from +14.7 up.", "Band gap (BLYP): none, so it is a metal. The density of states at the Fermi level, averaged over about 0.1 eV, is 1.51 per eV per atom. Its spin polarisation is 40%, in favour of the minority spin."]}, "run_times": {"this_calculation": ["The learned potential PET-OMat, first guess at the structure, which DFT may not use (24 atoms): 7 s on 4 vCPUs (Intel Xeon).", "BLYP single point, 3 runs (24 atoms): from 50 s (192 k-points, spin-polarised, light settings) to 2.0 min (50 k-points, spin-polarised) on 4 vCPUs, summing to 4.5 min.", "BLYP single point, 4 runs (24 atoms, spin-polarised): from 47 s (484 k-points) to 2.1 min (192 k-points, light settings) on 16 vCPUs, summing to 5.6 min.", "BLYP relaxation, 3 runs (24 atoms, 192 k-points, spin-polarised): from 44 s (6 steps) to 57 s (5 steps) on 16 vCPUs (AMD EPYC), summing to 2.5 min.", "BLYP single point, with its SCF unconverged, 4 runs (24 atoms, 192 k-points, spin-polarised, light settings): 7.0 to 21 min each on 4 vCPUs, summing to 69 min.", "BLYP single point, with its SCF unconverged, 8 runs (spin-polarised, light settings): from 5.8 min (24 atoms, 192 k-points) to 67 min (48 atoms, 128 k-points) on 16 vCPUs, summing to 2.7 h.", "BLYP single point, 56 runs (24 atoms, 192 k-points, spin-polarised, light settings): 64 s to 27 min each on 16 vCPUs, summing to 6.3 h.", "BLYP single point, 6 runs (24 atoms, 192 k-points, spin-polarised, light settings): 2.9 to 8.8 min each on 4 vCPUs, summing to 30 min.", "BLYP single point, 23 runs (24 atoms, 192 k-points, spin-polarised, light settings): 5.0 to 26 min each on 32 vCPUs, summing to 4.1 h.", "BLYP single point, out of memory (48 atoms, 128 k-points, spin-polarised, light settings): 1 s on 32 vCPUs (Intel Xeon).", "BLYP single point with band energies (24 atoms, 484 k-points, bands at 90 k-points, spin-polarised): 79 s on 16 vCPUs (AMD EPYC).", "Together these used 285 vCPU-hours."]}}